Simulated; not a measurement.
{"formula": "ScHfZrAl", "space_group": "Pmmm", "property": "relaxed structure and formation energy", "method": {"name": "r²SCAN", "program": "dft", "known_error": "On alloys and other crystals with few anions or none in our tests, it missed measured formation enthalpies by 0.05 eV per atom and volumes by 1.5% on average. Its competing phases and elements may have used any of our builds. Put on one zero, their energies agreed within 0.13 meV per atom in nine of ten, but about one magnetic run in fifty ended in another state."}, "notes": ["A learned potential took the relaxation's first steps, and DFT finished it. No distortion of lower symmetry was looked for, except any that an order of spins or orbitals brings, so the crystal may be unstable against one.", "The values with spin–orbit coupling rest on a further run, with no atom moved. All the others leave it out.", "The hull is built from a list of measured and predicted phases of these elements, in the same method. Most of those were relaxed by a learned potential and then loosely by DFT, which in a few left the potential's cell as it was.", "In our tests the cohesive energies of 22 transition metals missed by 0.4 eV per atom on average, and a compound carries its elements' errors in proportion.", "The states at the Fermi level are averaged over about 0.1 eV.", "Our list of phases has no other structure of this formula, so none was compared."], "values": {"formation_energy_eV_per_atom": -0.237, "energy_above_hull_meV_per_atom": 63, "cohesive_energy_eV_per_atom": 5.15, "band_gap_eV": 0.0, "states_at_fermi_level_per_eV_per_atom": 0.89, "unenhanced_sommerfeld_coefficient_mJ_per_K2_per_mol_of_atoms": 2.1, "density_g_per_cm3": 6.86, "volume_Å3_per_atom": 20.69, "magnetic_order": "none", "formation_energy_with_spin_orbit_eV_per_atom": -0.237, "band_gap_with_spin_orbit_eV": 0.0, "states_at_fermi_level_with_spin_orbit_per_eV_per_atom": 0.89, "dimensions_of_bonding": 3, "is_polar": false, "nearest_neighbours_Å": {"Hf–Al": 3.08, "Sc–Zr": 3.08}, "neighbours": {"Sc": "4 Zr at 3.08 Å, 4 Al at 3.08 Å and 4 Hf at 3.09 Å [cuboctahedron]", "Hf": "4 Al at 3.08 Å, 4 Zr at 3.08 Å and 4 Sc at 3.09 Å [cuboctahedron]", "Zr": "4 Sc at 3.08 Å, 4 Hf at 3.08 Å and 4 Al at 3.09 Å [cuboctahedron]", "Al": "4 Hf at 3.08 Å, 4 Sc at 3.08 Å and 4 Zr at 3.09 Å [cuboctahedron]"}, "lowest_mixture_of_other_formulas": [{"formula": "Zr4Al3", "space_group": "P6/mmm", "share_of_atoms": 0.427, "formation_energy_eV_per_atom": -0.512, "structure_is_from": "the Materials Project"}, {"formula": "ScHf5", "space_group": "P-62m", "share_of_atoms": 0.296, "formation_energy_eV_per_atom": -0.006, "structure_is_from": "the Materials Project"}, {"formula": "Sc3Al", "space_group": "P6_3/mmc", "share_of_atoms": 0.267, "formation_energy_eV_per_atom": -0.295, "structure_is_from": "the Materials Project"}, {"formula": "HfZr2", "space_group": "P6/mmm", "share_of_atoms": 0.009, "formation_energy_eV_per_atom": -0.03, "structure_is_from": "OQMD"}], "energy_above_that_mixture_meV_per_atom": 63}, "structure": {"cell": {"a": 4.365, "b": 4.338, "c": 4.37}, "sites": [["Sc", "1a", 0, 0, 0], ["Hf", "1d", 0.5, 0, 0.5], ["Zr", "1f", 0.5, 0.5, 0], ["Al", "1g", 0, 0.5, 0.5]], "relaxed_in": "r²SCAN", "before_relaxation": {"source": "a calculated one from the Alexandria database", "space_group": "Pmmm", "cell": {"a": 4.36, "b": 4.361, "c": 4.365}, "sites": [["Sc", "1a", 0, 0, 0], ["Hf", "1d", 0.5, 0, 0.5], ["Zr", "1f", 0.5, 0.5, 0], ["Al", "1g", 0, 0.5, 0.5]]}}, "notes_on_the_results": {"notes": ["The formation energy is relative to hcp Sc (ferromagnetic in r²SCAN, unlike the real metal; the moments lower that metal by about 40 meV per Sc atom), hcp Hf, ω-Zr (lower in r²SCAN than its usual form) and fcc Al.", "No lower state came from starting with parallel or opposed spins. The first, coarse run had moments, which died in the relaxation."]}, "run_times": {"relaxation_and_ground_state": ["The learned potential PET-MAD, first guess at the structure, which DFT may not use (4 atoms): 13 s on 4 vCPUs (Intel Xeon).", "r²SCAN single point, 16 runs: from 6 s (4 atoms, 384 k-points, light settings) to 32 s (8 atoms, 180 k-points, spin-polarised, light settings) on 4 vCPUs, summing to 4.3 min.", "r²SCAN relaxation, 3 runs (4 atoms): from 10 s (432 k-points, spin-polarised, 5 steps) to 17 s (2,592 k-points, 4 steps) on 16 vCPUs (AMD EPYC), summing to 39 s.", "r²SCAN single point with band energies (4 atoms, 588 k-points, bands at 426 k-points): 11 s on 4 vCPUs (AMD EPYC).", "r²SCAN single point with density of states (4 atoms, 13×13×13 k-mesh): 9 s on 16 vCPUs (AMD EPYC).", "r²SCAN+SOC single point with density of states (4 atoms, 13×13×13 k-mesh): 23 s on 16 vCPUs (AMD EPYC).", "Together these used 38 vCPU-minutes."]}}